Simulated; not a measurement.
{"title": "Si₂H₆(g) → SiH₃* + SiH₃*, at the two atoms of one dimer (bare Ge and bare Ge) on otherwise Cl-covered Ge(001)-2×1", "sort": "dissociative adsorption", "process": "epitaxy on Ge from the vapour, or its doping, pretreatment or contamination", "equation": "Si₂H₆(g) → SiH₃* + SiH₃*", "surface": "Cl-covered Ge(001)-2×1: rows of dimers, eight to a cell. Each dangling bond bears Cl, except at the reacting site. The site is the two atoms of one dimer (Ge and Ge), which are bare. What it costs to uncover a site isn't counted. In the equation, * marks a group on the surface.", "molecules": ["disilane"], "series": [{"series": "dissociative adsorption, as the cover of the other sites changes (reaction: Si₂H₆(g) → SiH₃* + SiH₃*; crystal: Ge; face: (001)-2×1; at the two atoms of one dimer (bare Ge and bare Ge))", "what_changes": "the cover of the other sites", "here": "Cl"}, {"series": "dissociative adsorption, as the crystal changes (reaction: Si₂H₆(g) → SiH₃* + SiH₃*; face: (001)-2×1; cover of the other sites: Cl; site: the two atoms of one dimer)", "what_changes": "the crystal", "here": "Ge, at the two atoms of one dimer (bare Ge and bare Ge)"}, {"series": "dissociative adsorption, as the reaction changes (crystal: Ge; face: (001)-2×1; cover of the other sites: Cl; at the two atoms of one dimer (bare Ge and bare Ge))", "what_changes": "the reaction", "here": "Si₂H₆(g) → SiH₃* + SiH₃*"}], "method": {"slab": "The slab has 7 atomic layers, and was built at the bulk's r²SCAN+rVV10 lattice constants. Its lowest two layers are held, as is the underside's ending of H. The top's reconstruction and cover were chosen, and weren't tested against others. For this record DFT relaxed all but the 64 held atoms of the slab's 158 (Ge₁₁₂H₃₂Cl₁₄), in a periodic cell of 16.00 by 16.00 Å at 90° (2.56 nm²) that is 27.5 Å high.", "dft": "Plane-wave PAW DFT in our DFT code, with a cutoff of 510 eV (around which the plane waves fade out), the single k-point (0.25, 0.25), Gaussian smearing of 0.02 eV and a dipole correction. Each gas is one molecule in a box, at the same cutoff. Structures were converged on r²SCAN+rVV10's own forces, to 0.03 eV/Å unless a doubt says otherwise, by our optimiser, in which a learned potential only chooses the next point. Each energy is then a single point with a search for lower electronic states, magnetic ones included. The values in HSE06-D3(BJ), rev-vdW-DF2 and RPBE are such single points on r²SCAN+rVV10's structures, and not those methods' own minima or saddles. RPBE has no dispersion term, so can put a state that dispersion binds, as it does a large adsorbed molecule, far too high.", "search": "Paths were searched with the potential PET-MAD (PET-MAD-S 1.6, learned from r²SCAN without spin), with D3(BJ) added. From 2 choices of reacting atoms it relaxed 112 poses with the bonds half made, tried to climb from 21 of them to saddles, and drove the bonds from 10 other starts, and found 8 paths, repeats included. 3 of the lowest paths were then tried in DFT. The record gives one that runs downhill from the gas if there is one, and otherwise the lowest, preferring those without side reactions. Each saddle has a negative curvature in DFT, and was followed down on both sides. A lower path, or another reaction altogether, may exist. Any barrier between the gas and the path's start wasn't searched for in DFT.", "clusters": "A value “on a cluster” is the slab's in HSE06-D3(BJ), plus the named method's less HSE06-D3(BJ)'s on H21ClGe10Si2, which is cut from each structure around the reacting atoms, with H on its 15 cut bonds. A gas is its own cluster. Those runs are our DFT code's, all-electron and scalar-relativistic, with the functionals in x2c-TZVPPall with added diffuse functions, and with no counterpoise correction. Whatever the cluster leaves out, such as most of a molecule's binding by dispersion, stays the hybrid's. As a test of the cut, the change from r²SCAN+rVV10 to HSE06-D3(BJ) in the barrier differs by 0.01 eV between cluster and slab, or 1% of that value.", "zero_point_terms": "They are harmonic, from the vibrations of 14 atoms at and around the reacting bonds, with all the others held. Each is for r²SCAN+rVV10's own states, and needn't suit a method whose value is between others.", "warnings": "The optimiser's points go through the program's interface for dynamics, which can warn of a trajectory's energy whenever the search jumps to an unrelated structure. A real change of electronic state at a given structure shows against its single point, and is then listed as a doubt."}, "known_errors": ["This sort of step missed our check against measurements. Against 3 measured activation energies of hydrides' and HCl's sticking on Si(001) and Ge(001), with zero-point terms added and the lowest of our mechanisms for each, r²SCAN+rVV10 was off by 0.33 eV on average (98% of their mean size), and too low in each. On the same structures the error was 0.26 eV (77%) in HSE06-D3(BJ), 0.21 eV (62%) in rev-vdW-DF2, 0.19 eV (57%) in RPBE. An apparent activation energy of sticking is only a rough measure of the saddle's energy from the gas.", "In 94 random steps of this kind, a second search with two to four times the tries found a path more than 0.1 eV lower, or one with no barrier, in 6, where barriers averaged 1.0 eV. Six slower ones hadn't ended, and neither search can find a mechanism that wasn't among its routes.", "On our structures, mostly of non-metals, VASP's single points repeated 133 of r²SCAN+rVV10's barriers to 0.008 eV on average (1% of their mean size), and 159 reaction energies to 0.012 eV (1%). A finer k-mesh moved such values by under 0.01 eV on average (under 1%), and by 0.17 eV at most.", "Energies are electronic ones, extrapolated to no smearing, with no zero-point, thermal or entropy terms and no spin–orbit coupling. They hold for this slab and coverage, and the slab's size wasn't varied for this case."], "doubts": ["Some of these results are doubtful; see the notes after them."], "reacting_bonds": {"site_and_mechanism": "SiH₃ goes to a surface Ge atom and SiH₃ to the other", "bonds_to_form": ["Si159–Ge11", "Si160–Ge12"], "bonds_to_break": ["Si159–Si160"]}, "outcome": "One saddle was found on the path.", "values": [{"quantity": "barrier", "definition": "The energy of the saddle less that of the adsorbed complex. The path itself starts 0.22 eV above the latter, and no barrier between those two was calculated.", "eV": {"r²SCAN+rVV10": 0.56, "HSE06-D3(BJ)": 0.51, "rev-vdW-DF2": 0.5, "RPBE": 0.51, "ωB97M-V on a cluster": 0.53}, "agreement": "The slab's 3 methods with dispersion span 0.06 eV, or 11% of r²SCAN+rVV10's value.", "zero_point_term_to_add_eV": {"r²SCAN+rVV10": -0.01}}, {"quantity": "saddle's energy from the gas", "definition": "The energy of the saddle less that of the reactants apart. It's negative where the saddle lies below the gas's level.", "eV": {"r²SCAN+rVV10": -0.39, "HSE06-D3(BJ)": -0.58, "rev-vdW-DF2": -0.36, "RPBE": 0.6, "ωB97M-V on a cluster": -0.5}, "agreement": "The slab's 3 methods with dispersion agree on the sign, and span 0.22 eV, or 56% of r²SCAN+rVV10's value. RPBE, without dispersion, has the opposite sign to r²SCAN+rVV10.", "zero_point_term_to_add_eV": {"r²SCAN+rVV10": 0.03}}, {"quantity": "reverse barrier", "definition": "The energy of the saddle less that of the path's end.", "eV": {"r²SCAN+rVV10": 1.84, "HSE06-D3(BJ)": 1.82, "rev-vdW-DF2": 1.45, "RPBE": 1.58, "ωB97M-V on a cluster": 1.86}, "agreement": "The slab's 3 methods with dispersion span 0.39 eV, or 21% of r²SCAN+rVV10's value.", "zero_point_term_to_add_eV": {"r²SCAN+rVV10": -0.03}}, {"quantity": "largest rise", "definition": "Each method's own largest rise from one state to a later one, between the reactants and the products, among the states that it calculated. In r²SCAN+rVV10 it's from the adsorbed complex to the saddle.", "eV": {"r²SCAN+rVV10": 0.56, "HSE06-D3(BJ)": 0.51, "rev-vdW-DF2": 0.5, "RPBE": 0.6, "ωB97M-V on a cluster": 0.53}, "agreement": "The slab's 3 methods with dispersion span 0.06 eV, or 11% of r²SCAN+rVV10's value.", "zero_point_term_to_add_eV": {"r²SCAN+rVV10": -0.01}}, {"quantity": "adsorption energy", "definition": "The energy of the adsorbed complex less that of the reactants apart. It's negative where the gas binds, before it reacts. Only places near the reacting sites were searched.", "eV": {"r²SCAN+rVV10": -0.95, "HSE06-D3(BJ)": -1.09, "rev-vdW-DF2": -0.86, "RPBE": 0.09, "ωB97M-V on a cluster": -1.03}, "agreement": "The slab's 3 methods with dispersion agree on the sign, and span 0.23 eV, or 24% of r²SCAN+rVV10's value. RPBE, without dispersion, has the opposite sign to r²SCAN+rVV10.", "zero_point_term_to_add_eV": {"r²SCAN+rVV10": 0.05}}, {"quantity": "reaction energy", "definition": "The energy of the path's end less that of the reactants apart. It's negative where the step releases energy. The product is the minimum in which this path ends, and may not be the lowest.", "eV": {"r²SCAN+rVV10": -2.23, "HSE06-D3(BJ)": -2.4, "rev-vdW-DF2": -1.82, "RPBE": -0.98, "ωB97M-V on a cluster": -2.37}, "agreement": "The slab's 3 methods with dispersion agree on the sign, and span 0.58 eV, or 26% of r²SCAN+rVV10's value. RPBE, without dispersion, has the same sign as r²SCAN+rVV10.", "zero_point_term_to_add_eV": {"r²SCAN+rVV10": 0.07}}], "rate_constants": {"about": "log₁₀ of rates in s⁻¹ over one saddle at one site, by harmonic transition-state theory. Each takes its method's energies, and r²SCAN+rVV10's quantum vibrations of the atoms that the zero-point terms cover, with those under 50 cm⁻¹ raised to that. The spread is that of the methods with dispersion. It isn't the whole error, since tunnelling, other paths, anharmonic motion and the other atoms' entropy are left out. None is given where a barrier is too low for the theory, or from a molecule that the method binds by under 3kT. They haven't been checked against measurements, and aren't rates of growth or etching.", "tables": [{"of": "From the gas over the saddle. It's for a free site and an ideal gas at 1 Torr, and holds while adsorbed molecules mostly desorb again. None is given where they would mostly fill the site.", "rates": [{"celsius": 300, "log10_per_second": {"r²SCAN+rVV10": 4.3, "HSE06-D3(BJ)": null, "rev-vdW-DF2": 4.1, "RPBE": -4.4, "ωB97M-V on a cluster": null}}, {"celsius": 400, "log10_per_second": {"r²SCAN+rVV10": 4.0, "HSE06-D3(BJ)": null, "rev-vdW-DF2": 3.7, "RPBE": -3.5, "ωB97M-V on a cluster": null}}, {"celsius": 500, "log10_per_second": {"r²SCAN+rVV10": 3.7, "HSE06-D3(BJ)": null, "rev-vdW-DF2": 3.5, "RPBE": -2.8, "ωB97M-V on a cluster": 4.4}}]}, {"of": "From the adsorbed complex over the saddle. The molecule can desorb instead, so this doesn't rank gases by how readily they react.", "rates": [{"celsius": 300, "log10_per_second": {"r²SCAN+rVV10": 7.9, "HSE06-D3(BJ)": 8.4, "rev-vdW-DF2": 8.5, "RPBE": null, "ωB97M-V on a cluster": 8.2}, "spread_in_decades": 0.6}, {"celsius": 400, "log10_per_second": {"r²SCAN+rVV10": 8.7, "HSE06-D3(BJ)": 9.1, "rev-vdW-DF2": 9.2, "RPBE": null, "ωB97M-V on a cluster": 8.9}, "spread_in_decades": 0.5}, {"celsius": 500, "log10_per_second": {"r²SCAN+rVV10": 9.2, "HSE06-D3(BJ)": 9.6, "rev-vdW-DF2": 9.7, "RPBE": null, "ωB97M-V on a cluster": 9.4}, "spread_in_decades": 0.5}]}, {"of": "Backwards from the path's end over the saddle.", "rates": [{"celsius": 300, "log10_per_second": {"r²SCAN+rVV10": -3.0, "HSE06-D3(BJ)": -2.9, "rev-vdW-DF2": 0.3, "RPBE": -0.8, "ωB97M-V on a cluster": -3.3}, "spread_in_decades": 3.6}, {"celsius": 400, "log10_per_second": {"r²SCAN+rVV10": -0.7, "HSE06-D3(BJ)": -0.6, "rev-vdW-DF2": 2.2, "RPBE": 1.3, "ωB97M-V on a cluster": -0.9}, "spread_in_decades": 3.1}, {"celsius": 500, "log10_per_second": {"r²SCAN+rVV10": 1.1, "HSE06-D3(BJ)": 1.2, "rev-vdW-DF2": 3.6, "RPBE": 2.8, "ωB97M-V on a cluster": 0.9}, "spread_in_decades": 2.7}]}]}, "notes": ["Where two minima follow each other on the path, the saddle between them wasn't located. They can differ in conformation or in bonding.", "The first search's path had its top at -0.39 eV from the reactants apart in r²SCAN+rVV10, and a saddle at which none of the step's bonds was clearly changing. So the search was repeated from another seed. That gave a path whose saddles and end reach -0.39 eV, and whose last energy, with any further reactions, is -2.23 eV. It was less sound or not clearly better, so this record gives the first. The first's last energy is -2.23 eV.", "HSE06-D3(BJ)'s values, and those on a cluster that build on them, are less sure, since the program warned of the saddle (dispersion reference change)."], "states": {"about": "All of these are r²SCAN+rVV10's, unless a key names another method. An atom's number is its place in the cell, and a bonded neighbour is any atom within about 1.3 times the sum of the covalent radii, which at a saddle can be a mere contact. Energies count from the surface before the step, with any arriving gas far away. An imaginary wavenumber is from DFT's curvature along a direction that the optimiser's model gave, so its size is a lower limit. Stiff vibrations are the harmonic ones above 1300 cm⁻¹, of the atoms around the reacting bonds alone. Bader's charges are left out where their basins were doubtful, and on a slab with covalent bonds between like atoms, where their signs can mislead. Löwdin's are on another scale, and are too positive by the electrons that their orbitals miss, as their mean shows. A slab's gap and edges are those of the whole thin slab at its k-points, surface states and underside included, so they aren't the material's own. Those points omit Γ, so they can overstate even the slab's gap, and serve only to compare states. Where a molecule has no bound empty level, its LUMO is a state of its box. The dipole is the whole cell's, and is positive where its positive end is on top.", "in_order": [{"state": "the surface before the step", "is": "a minimum", "bonded_neighbours_Å": {"Ge11": "Ge23 2.43, Ge27 2.44, Ge12 2.53", "Ge12": "Ge11 2.53, Ge28 2.53, Ge24 2.53"}, "loewdin_charges_e": {"Ge11": 0.26, "Ge12": 0.01, "mean of all atoms": 0.03}, "gap_eV": {"r²SCAN+rVV10": 1.1, "HSE06-D3(BJ)": 1.51}, "band_edges_from_the_vacuum_eV": {"r²SCAN+rVV10": {"highest_filled": -6.46, "lowest_empty": -5.36}, "HSE06-D3(BJ)": {"highest_filled": -6.7, "lowest_empty": -5.19}}, "dipole_e_Å": -1.9}, {"state": "the arriving gas", "is": "a molecule of Si₂H₆", "lengths_Å": {"Si159–Si160": 2.34}, "stiff_vibrations_per_cm": [2209, 2214, 2215, 2216, 2224, 2225], "bonded_neighbours_Å": {"Si159": "H164 1.48, H165 1.48, H166 1.48, Si160 2.34", "Si160": "H163 1.48, H162 1.48, H161 1.48, Si159 2.34"}, "loewdin_charges_e": {"Si159": 0.4, "Si160": 0.4, "mean of all atoms": 0.05}, "homo_lumo_gap_eV": {"r²SCAN+rVV10": 7.19, "HSE06-D3(BJ)": 7.45}}, {"state": "the adsorbed complex", "is": "a minimum off the path, the lowest that was found with the gas whole, which may lie at another site", "energy_eV": -0.95, "lengths_Å": {"Si159–Si160": 2.34, "H166–Ge11": 1.7, "Si159–Cl154": 2.62}, "stiff_vibrations_per_cm": [1539, 2225, 2232, 2247, 2254, 2258], "bonded_neighbours_Å": {"Ge11": "H166 1.70, Ge27 2.45, Ge23 2.46, Ge12 2.60", "Cl154": "Ge10 2.25, Si159 2.62", "Si159": "H164 1.48, H165 1.48, H166 1.70, Si160 2.34, Cl154 2.62", "Si160": "H162 1.48, H161 1.48, H163 1.48, Si159 2.34", "H166": "Si159 1.70, Ge11 1.70"}, "loewdin_charges_e": {"Ge11": 0.18, "Cl154": -0.15, "Si159": 0.49, "Si160": 0.45, "H166": -0.08, "mean of all atoms": 0.03}, "gap_eV": {"r²SCAN+rVV10": 1.69, "HSE06-D3(BJ)": 2.08}, "dipole_e_Å": -1.44, "other_bonds_since_the_reactants": "Ge11–H166 and Cl154–Si159 formed"}, {"state": "the path's start", "is": "a minimum", "energy_eV": -0.74, "lengths_Å": {"Si159–Ge11": 3.32, "Si160–Ge12": 3.92, "Si159–Si160": 2.34}, "other_bonds_since_the_reactants": "Ge11–H166 formed"}, {"state": "the saddle", "is": "a saddle", "energy_eV": -0.39, "lengths_Å": {"Si159–Ge11": 3.14, "Si160–Ge12": 3.52, "Si159–Si160": 2.4}, "angles_deg": {"Si160–Si159–Ge11": 67, "Si159–Si160–Ge12": 113}, "imaginary_wavenumber_per_cm": 43, "stiff_vibrations_per_cm": [2175, 2194, 2227, 2234, 2250, 2258], "bonded_neighbours_Å": {"Ge11": "Ge27 2.46, Ge23 2.46, Ge12 2.60", "Ge12": "Ge28 2.52, Ge24 2.53, Ge11 2.60", "Si159": "H164 1.48, H165 1.48, H166 1.49, Si160 2.40", "Si160": "H161 1.48, H162 1.48, H163 1.49, Si159 2.40"}, "loewdin_charges_e": {"Ge11": 0.21, "Ge12": 0.0, "Si159": 0.4, "Si160": 0.41, "mean of all atoms": 0.03}, "gap_eV": {"r²SCAN+rVV10": 1.15, "HSE06-D3(BJ)": 1.55}, "dipole_e_Å": -1.61}, {"state": "intermediate 1", "is": "a minimum", "energy_eV": -0.63, "lengths_Å": {"Si159–Ge11": 2.47, "Si160–Ge12": 3.06, "Si159–Si160": 3.1}, "other_bonds_since_the_reactants": "Ge11–Si160 formed"}, {"state": "the path's end", "is": "a minimum", "energy_eV": -2.23, "lengths_Å": {"Si159–Ge11": 2.39, "Si160–Ge12": 2.39, "Si159–Si160": 4.17}, "stiff_vibrations_per_cm": [2220, 2224, 2246, 2248, 2263, 2264], "bonded_neighbours_Å": {"Ge11": "Si159 2.39, Ge27 2.45, Ge23 2.46, Ge12 2.51", "Ge12": "Si160 2.39, Ge24 2.45, Ge28 2.46, Ge11 2.51", "Si159": "H166 1.48, H164 1.48, H165 1.48, Ge11 2.39", "Si160": "H161 1.48, H162 1.48, H163 1.48, Ge12 2.39"}, "loewdin_charges_e": {"Ge11": -0.01, "Ge12": -0.01, "Si159": 0.46, "Si160": 0.46, "mean of all atoms": 0.03}, "gap_eV": {"r²SCAN+rVV10": 1.74, "HSE06-D3(BJ)": 2.14}, "dipole_e_Å": -1.65}]}, "structures": {"about": "Positions in Å of the reacting groups and the atoms that hold them, with the vacuum along +z. The slab is periodic in its plane, so two bonded atoms may be printed a cell apart. The minima and saddles are r²SCAN+rVV10's.", "the path's start": "Ge11 9.01 8.01 15.16; Ge12 11.50 8.01 15.84; Ge23 8.10 6.01 14.07; Ge24 11.89 6.17 14.14; Ge27 8.10 10.00 14.05; Ge28 11.89 9.84 14.13; Si159 7.69 7.89 18.20; Si160 9.73 7.60 19.31; H161 10.44 6.44 18.74; H162 10.52 8.84 19.18; H163 9.38 7.36 20.74; H164 6.79 6.72 18.18; H165 6.96 9.14 18.50; H166 8.01 8.08 16.68", "the saddle": "Ge11 9.07 8.01 15.18; Ge12 11.60 8.02 15.81; Ge23 8.10 6.02 14.10; Ge24 11.89 6.16 14.13; Ge27 8.13 9.98 14.05; Ge28 11.90 9.85 14.11; Si159 6.89 7.90 17.44; Si160 9.11 7.64 18.28; H161 9.91 6.49 17.79; H162 9.89 8.90 18.33; H163 8.60 7.31 19.65; H164 6.32 6.55 17.63; H165 6.42 8.91 18.41; H166 6.54 8.37 16.07", "the path's end": "Ge11 8.75 8.02 15.45; Ge12 11.26 7.99 15.45; Ge23 8.10 6.06 14.11; Ge24 11.88 6.05 14.08; Ge27 8.12 9.95 14.08; Ge28 11.90 9.94 14.11; Si159 7.93 8.25 17.69; Si160 12.07 7.74 17.69; H161 13.32 6.96 17.64; H162 12.29 9.08 18.30; H163 11.02 7.00 18.42; H164 7.72 6.91 18.29; H165 8.99 8.99 18.43; H166 6.69 9.04 17.64"}, "notes_on_the_results": {"doubts": ["At the saddle none of the step's own bonds is clearly forming or breaking: each is either well beyond a bond's length or little changed by the unstable mode, in which H163 moves most. So it's either a very loose saddle or that of another motion on the way, such as a group's turning. Values that rest on it are this path's, and a better path may lie lower."]}, "run_times": ["relaxations with the learned potential PET-MAD and D3(BJ) (158 atoms): 47 s on 8 vCPUs (AMD EPYC).", "r²SCAN+rVV10 relaxation in our DFT code, with the learned potential PET-MAD choosing the steps, 9 runs (158 to 166 atoms): 113 to 333 s each on 16 vCPUs (AMD EPYC).", "r²SCAN+rVV10 single point in our DFT code, with a search for lower electronic states, 17 runs (158 to 166 atoms): 208 to 1,224 s each on 16 vCPUs (AMD EPYC, Intel Xeon, Intel Xeon 6975P-C).", "search for the step's paths with the learned potential PET-MAD and D3(BJ), 2 runs (166 atoms): 6,332 to 8,139 s each on 16 vCPUs (AMD EPYC, Intel Xeon).", "r²SCAN+rVV10 relaxation of a molecule in our DFT code, with the learned potential PET-MAD choosing the steps (8 atoms): 16 s on 8 vCPUs (AMD EPYC).", "r²SCAN+rVV10 single point of a molecule in our DFT code, with a search for lower electronic states (8 atoms): 25 s on 8 vCPUs (AMD EPYC).", "r²SCAN+rVV10 search for saddles and their ends in our DFT code, with the learned potential PET-MAD choosing the steps, 2 runs (166 atoms): 2,565 to 4,301 s each on 16 vCPUs (AMD EPYC).", "rev-vdW-DF2 single point of a molecule in our DFT code, with a search for lower electronic states (8 atoms): 11 s on 8 vCPUs (AMD EPYC).", "RPBE single point of a molecule in our DFT code, with a search for lower electronic states (8 atoms): 6 s on 8 vCPUs (AMD EPYC).", "HSE06-D3(BJ) single point of a molecule in our DFT code, with a search for lower electronic states (8 atoms): 13 s on 8 vCPUs (AMD EPYC).", "rev-vdW-DF2 single point in our DFT code, with a search for lower electronic states (158 atoms): 143 s on 16 vCPUs (AMD EPYC).", "RPBE single point in our DFT code, with a search for lower electronic states (158 atoms): 155 s on 16 vCPUs (AMD EPYC).", "HSE06-D3(BJ) single point in our DFT code, with a search for lower electronic states (158 atoms): 40 s on one H200.", "rev-vdW-DF2 single points on 3 structures in our DFT code, with a search for lower electronic states, 2 runs (166 atoms): 685 to 1,014 s each on 16 vCPUs (AMD EPYC).", "RPBE single points on 3 structures in our DFT code, with a search for lower electronic states, 2 runs (166 atoms): 786 to 914 s each on 16 vCPUs (AMD EPYC, Intel Xeon).", "HSE06-D3(BJ) single points on 3 structures in our DFT code, with a search for lower electronic states (166 atoms): 114 s on one H200.", "r²SCAN+rVV10 force constants by finite differences in our DFT code, 6 runs (158 to 166 atoms): 837 to 4,096 s each on 16 vCPUs (AMD EPYC, Intel Xeon).", "r²SCAN+rVV10 force constants by finite differences in our DFT code (8 atoms): 80 s on 8 vCPUs (AMD EPYC).", "HSE06-D3(BJ) single points on 3 structures in our DFT code, with a search for lower electronic states (166 atoms): 3,142 s on 32 vCPUs (AMD EPYC).", "single points of a molecule or a capped cluster in HSE06-D3(BJ), ωB97M-V, r²SCAN+rVV10, in a triple-zeta basis, in our DFT code, 4 runs (26 to 34 atoms): 33 to 57 s each on 16 vCPUs (AMD EPYC, Intel Xeon).", "single points of a molecule or a capped cluster in HSE06-D3(BJ), ωB97M-V, r²SCAN+rVV10, in a triple-zeta basis, in our DFT code (8 atoms): 5 s on 8 vCPUs (AMD EPYC)."]}